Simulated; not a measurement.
{"formula": "La2AuGaAl6", "space_group": "P4mm", "property": "relaxed structure and formation energy", "method": {"name": "r²SCAN", "program": "our DFT code", "known_error": "On alloys and other crystals with few anions or none in our tests, it missed measured formation enthalpies by 0.05 eV per atom and volumes by 1.5% on average. Its competing phases and elements may have used one too. Put on one zero, their energies agreed within 0.13 meV per atom in nine of ten, but about one magnetic run in fifty ended in another state."}, "notes": ["A learned potential took the relaxation's first steps, and DFT finished it. No distortion of lower symmetry was looked for, except any that an order of spins or orbitals brings, so the crystal may be unstable against one.", "The values with spin–orbit coupling rest on a further run, with no atom moved. All the others leave it out. In our tests on six compounds, our DFT code and VASP differed by 0.01 eV per atom on average in the coupling's effect on the formation energy.", "The hull is built from a list of measured and predicted phases of these elements, in the same method. Most of those were relaxed by a learned potential and then loosely by DFT, which in a few left the potential's cell as it was.", "In our tests the cohesive energies of 22 transition metals missed by 0.4 eV per atom on average, and a compound carries its elements' errors in proportion.", "The states at the Fermi level are averaged over about 0.1 eV.", "A label such as La1 counts that element's sites, in the structure's order.", "The formation energy is relative to double hcp La, fcc Au, α-Ga and fcc Al.", "Our list of phases has no other structure of this formula, so none was compared."], "structure": {"cell": {"a": 4.352, "c": 10.964}, "sites": [["La", "1a", 0, 0, 0], ["La", "1b", 0.5, 0.5, 0.4956], ["Au", "1a", 0, 0, 0.6219], ["Ga", "1b", 0.5, 0.5, 0.1172], ["Al", "1a", 0, 0, 0.3924], ["Al", "1b", 0.5, 0.5, 0.8889], ["Al", "2c", 0.5, 0, 0.2505], ["Al", "2c", 0.5, 0, 0.7477]], "relaxed_in": "r²SCAN", "before_relaxation": {"source": "a guess, made by putting other elements into another crystal's structure, and relaxing or resizing it with learned potentials", "space_group": "P4mm", "cell": {"a": 4.389, "c": 10.707}, "sites": [["La", "1a", 0, 0, 0], ["La", "1b", 0.5, 0.5, 0.4994], ["Au", "1a", 0, 0, 0.6323], ["Ga", "1b", 0.5, 0.5, 0.1235], ["Al", "1a", 0, 0, 0.3984], ["Al", "1b", 0.5, 0.5, 0.892], ["Al", "2c", 0.5, 0, 0.256], ["Al", "2c", 0.5, 0, 0.7527]]}}, "values": {"formation_energy_eV_per_atom": -0.599, "energy_above_hull_meV_per_atom": 0, "cohesive_energy_eV_per_atom": 4.17, "band_gap_eV": 0.0, "states_at_fermi_level_per_eV_per_atom": 0.25, "unenhanced_sommerfeld_coefficient_mJ_per_K2_per_mol_of_atoms": 0.6, "density_g_per_cm3": 5.65, "volume_Å3_per_atom": 20.76, "magnetic_order": "none", "formation_energy_with_spin_orbit_eV_per_atom": -0.61, "band_gap_with_spin_orbit_eV": 0.0, "states_at_fermi_level_with_spin_orbit_per_eV_per_atom": 0.25, "dimensions_of_bonding": 3, "is_polar": true, "nearest_neighbours_Å": {"Ga–Al": 2.5, "Au–Al": 2.52, "La–Al": 3.28}, "neighbours": {"La1": "12 Al (4 at 3.31, 4 at 3.50 and 4 at 3.52 Å) and 4 Ga at 3.33 Å", "La2": "12 Al (4 at 3.28, 4 at 3.46 and 4 at 3.52 Å) and 4 Au at 3.37 Å", "Au": "5 Al (1 at 2.52 and 4 at 2.58 Å) and 4 La at 3.37 Å", "Ga": "5 Al (1 at 2.50 and 4 at 2.62 Å) and 4 La at 3.33 Å", "Al1": "1 Au at 2.52 Å, 4 Al at 2.67 Å and 4 La at 3.28 Å", "Al2": "1 Ga at 2.50 Å, 4 Al at 2.67 Å and 4 La at 3.31 Å", "Al3": "2 Ga at 2.62 Å, 6 Al (2 at 2.67 and 4 at 3.08 Å) and 4 La (2 at 3.46 and 2 at 3.50 Å) [distorted cuboctahedron]", "Al4": "2 Au at 2.58 Å, 6 Al (2 at 2.67 and 4 at 3.08 Å) and 4 La at 3.52 Å [distorted cuboctahedron]"}, "lowest_mixture_of_other_formulas": [{"formula": "La2AuAl7", "space_group": "P4mm", "share_of_atoms": 0.5, "formation_energy_eV_per_atom": -0.557, "structure_is_by_analogy": true}, {"formula": "LaAuAl3", "space_group": "I4mm", "share_of_atoms": 0.25, "formation_energy_eV_per_atom": -0.721, "structure_is_from": "the Materials Project"}, {"formula": "LaGa2Al2", "space_group": "I4/mmm", "share_of_atoms": 0.25, "formation_energy_eV_per_atom": -0.551, "structure_is_from": "the Materials Project"}], "energy_above_that_mixture_meV_per_atom": -2}, "notes_on_the_results": {"notes": ["The relaxed crystal is itself among the listed phases, one built by analogy with a form of La₂CuAuAl₆.", "No lower state came from starting with parallel or opposed spins.", "It has no gap, as the valence and conduction bands overlap, by at least 0.44 eV.", "With spin–orbit coupling it has no gap, as the valence and conduction bands overlap by at least 0.43 eV. Without it there is none, as they overlap by at least 0.44 eV. The two overlaps come from different k-points, so a change in them needn't all be the coupling's."]}, "run_times": {"relaxation_and_ground_state": ["The learned potential PET-MAD, first guess at the structure, which DFT may not use (10 atoms): 11 s on 4 vCPUs (AMD EPYC).", "Our DFT code, r²SCAN single point, 9 runs: from 14 s (10 atoms, 144 k-points, light settings) to 58 s (20 atoms, 72 k-points, spin-polarised, light settings) on 4 vCPUs (AMD EPYC), summing to 4.2 min.", "Our DFT code, r²SCAN single point, 2 runs (20 atoms, 72 k-points, spin-polarised, light settings): 19 to 22 s each on 16 vCPUs (AMD EPYC).", "Our DFT code, r²SCAN relaxation (10 atoms, 196 k-points, 6 steps): 13 s on 16 vCPUs (AMD EPYC).", "Our DFT code, r²SCAN single point with band energies, 2 runs (10 atoms, 256 k-points): 19 s (bands at 121 k-points) and 21 s (bands at 357 k-points) on 16 vCPUs (AMD EPYC).", "Our DFT code, r²SCAN single point with band energies, 2 runs (10 atoms, 256 k-points): 23 s (bands at 22 k-points) and 26 s (bands at 41 k-points) on 4 vCPUs (AMD EPYC).", "Our DFT code, r²SCAN single point with density of states (10 atoms, 147 k-points, 1,176-point k-mesh for the density of states): 11 s on 16 vCPUs (AMD EPYC).", "Our DFT code, r²SCAN+SOC single point with density of states (10 atoms, 147 k-points, 1,176-point k-mesh for the density of states): 31 s on 16 vCPUs (AMD EPYC).", "Our DFT code, r²SCAN+SOC single point with band energies (10 atoms, 147 k-points, bands at 12 k-points): 19 s on 16 vCPUs (AMD EPYC).", "Together these used 62 vCPU-minutes."]}}